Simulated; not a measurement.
{"formula": "NiMn2Te6", "space_group": "P-31m", "property": "electric field gradients and quadrupole couplings", "method": {"name": "r²SCAN+rVV10", "program": "our DFT code", "known_error": "In our tests on 74 crystals, none a known magnet or with a U, 83 quadrupole couplings lay typically 10% from the measured ones, but small ones can be far off, and in four salts with nearly degenerate d orbitals Fe's Mössbauer splittings were mostly 1.6 to 3 times too large."}, "notes": ["The gradients are for atoms at rest. Vzz is the tensor's principal value of largest size. A coupling is the size of eQVzz/h, for the isotope's tabulated quadrupole moment Q (Stone, IAEA, INDC(NDS)-0833, 2021).", "Spin–orbit coupling is left out, which can move the gradients at and beside Te. In our tests it moved some heavy elements' by next to nothing, and Bi's in Bi₂Se₃ by over half.", "The gradient at Ni is less sure than the known error says. In our repeats of gradients over 0.3 × 10²¹ V/m² that passed our other checks, our DFT code's and VASP's sizes differed by over a quarter at 17 of 48 sites of Ni and 12 of 44 of Ir, against 4% of all others.", "The gradients are those of the magnetic state, whose order, uneven filling of the orbitals or slight distortion can give a site a gradient or an asymmetry that the structure's symmetry forbids. Where it makes a site's atoms differ, the largest is given. An NQR line leaves out the hyperfine field of that order, which would split it.", "The remaining notes are on the crystal's structure and ground state.", "r²SCAN+rVV10 can give a metal moments that are too large, or that the real one lacks, and can choose the wrong order."], "caution": "Some of these results are doubtful; see the notes after them.", "structure": {"cell": {"a": 6.765, "c": 5.751}, "sites": [["Ni", "1a", 0, 0, 0], ["Mn", "2c", "1/3", "2/3", 0], ["Te", "6k", 0.3212, 0, 0.2485]], "relaxed_in": "r²SCAN+rVV10", "starting_structure": "a calculated one from the Alexandria database"}, "values": {"sites": {"Ni": {"Vzz_1e21_V_per_m2": 0.93, "asymmetry": 0.0, "isotope": "61Ni", "quadrupole_coupling_size_MHz": 3.63, "highest_NQR_line_MHz": 1.82}, "Mn": {"Vzz_1e21_V_per_m2": 1.13, "asymmetry": 0.0, "Vzz_axis": "along c", "isotope": "55Mn", "quadrupole_coupling_size_MHz": 8.98, "highest_NQR_line_MHz": 2.69}, "Te": {"Vzz_1e21_V_per_m2": 12.8, "asymmetry": 0.34}}}, "ground_state": {"method": "r²SCAN+rVV10", "program": "our DFT code", "energy_above_hull_meV_per_atom": 36, "magnetic_order": "ferromagnetic"}, "notes_on_the_results": {"notes": ["By Löwdin's projections, Mn's d orbitals hold 5.53 electrons, and dxy + dx²−y² − (dxz + dyz)/2 − dz² is +0.02, with z along the axis of Vzz. These counts move charge from anions to cations, so they compare only between sites with like neighbours, and to about 0.03 electron. A positive imbalance makes Vzz more positive, but uneven p orbitals, which aren't counted, often outweigh it.", "At Ni and Te, a coarser mesh of k-points may change the gradient by up to a quarter, or by 0.04 × 10²¹ V/m² where it is small."]}, "run_times": {"this_property": ["Our DFT code, r²SCAN+rVV10 single point with electric field gradients, 2 runs (9 atoms, spin-polarised): 80 s (1,100 k-points) and 1.9 min (2,016 k-points) on 16 vCPUs (AMD EPYC).", "Our DFT code, r²SCAN+rVV10 single point (9 atoms, 576 k-points, spin-polarised): 45 s on 16 vCPUs (AMD EPYC).", "Together these used 63 vCPU-minutes."]}}